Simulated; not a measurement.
{"formula": "CdC4N2H4Cl2", "space_group": "C2/m", "property": "electric field gradients and quadrupole couplings", "method": {"name": "r²SCAN+rVV10", "program": "dft", "known_error": "In our tests on 74 crystals, 83 quadrupole couplings of various elements lay typically 10% from the measured ones, and within 25% four times in five, though small ones can be far off."}, "notes": ["The gradients are for atoms at rest. Vzz is the tensor's principal value of largest size. A coupling is the size of eQVzz/h, for the isotope's tabulated quadrupole moment Q (Stone, IAEA, INDC(NDS)-0833, 2021).", "Our tests had no ²H, and no ¹⁴N in a molecule. Where water or a CH₃, NH₃ or NH₄ group turns, a measured coupling is an average, and can be far smaller.", "The remaining notes are on the crystal's structure and ground state.", "The gap in r²SCAN+rVV10 is typically 20 to 30% too narrow, by our tests."], "structure": {"cell": {"a": 11.722, "b": 7.524, "c": 3.725, "beta": 94.37}, "sites": [["Cd", "2a", 0, 0, 0], ["C", "8j", 0.0912, 0.4078, 0.9104], ["N", "4g", 0, 0.3164, 0], ["H", "8j", 0.1647, 0.3332, 0.8348], ["Cl", "4i", 0.1578, 0, 0.537]], "relaxed_in": "r²SCAN+rVV10", "starting_structure": "a measured one from the Crystallography Open Database"}, "values": {"sites": {"Cd": {"Vzz_1e21_V_per_m2": -3.56, "asymmetry": 0.21}, "C": {"Vzz_1e21_V_per_m2": 3.31, "asymmetry": 0.79}, "N": {"Vzz_1e21_V_per_m2": -8.24, "asymmetry": 0.47, "isotope": "14N", "quadrupole_coupling_size_MHz": 4.07, "highest_NQR_line_MHz": 3.54}, "H": {"Vzz_1e21_V_per_m2": 2.75, "asymmetry": 0.06, "isotope": "2H", "quadrupole_coupling_size_MHz": 0.19, "highest_NQR_line_MHz": 0.145}, "Cl": {"Vzz_1e21_V_per_m2": -6.51, "asymmetry": 0.17, "Vzz_axis": "along b", "isotope": "35Cl", "quadrupole_coupling_size_MHz": 12.9, "highest_NQR_line_MHz": 6.47}}}, "ground_state": {"method": "r²SCAN+rVV10", "program": "dft", "energy_above_hull_meV_per_atom": 196, "magnetic_order": "none"}, "notes_on_the_results": {"notes": ["By Löwdin's projections, Cl's p orbital along the axis of Vzz holds 1.96 electrons, and the two across it 1.88 each on average. These counts move charge from anions to cations, so they compare only between sites with like neighbours, and to about 0.03 electron. In our tests an imbalance of under 0.2 electron followed the gradient poorly."]}, "run_times": {"this_property": ["r²SCAN+rVV10 single point with electric field gradients (13 atoms, 240 k-points): 6 s on 16 vCPUs (AMD EPYC).", "r²SCAN+rVV10 single point (13 atoms, 240 k-points): 10 s on 16 vCPUs (AMD EPYC).", "Together these used 4.3 vCPU-minutes."]}}